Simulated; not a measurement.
{"formula": "Ba2Sn3O8", "space_group": "C2/m", "property": "band gap under pressure", "method": {"name": "r²SCAN, from cells of slightly less and more volume with the shape and atoms relaxed, at 0 K", "program": "dft", "known_error": "In our tests of r²SCAN on nine mostly stiff crystals without moments, the gap's dE/d ln V was on average 1.0 eV from the measured one and its dE/dP 7 meV per GPa, though a soft crystal's error per GPa can be many times that."}, "notes": ["The slopes leave out spin–orbit coupling, which can change them.", "The remaining notes are on the crystal's structure and ground state.", "The gap in r²SCAN is typically 20 to 30% too narrow, by our tests."], "structure": {"cell": {"a": 12.628, "b": 6.488, "c": 5.476, "beta": 110.01}, "sites": [["Ba", "4i", 0.2821, 0, 0.8319], ["Sn", "2a", 0, 0, 0], ["Sn", "4h", 0, 0.2594, 0.5], ["O", "4i", 0.0914, 0, 0.4032], ["O", "4i", 0.3965, 0, 0.5215], ["O", "8j", 0.0929, 0.217, 0.8853]], "relaxed_in": "r²SCAN", "starting_structure": "a calculated one, made by putting other elements into a structure from the Materials Project or the Crystallography Open Database and relaxing it with the learned potential PET-OMat"}, "values": {"gap_slope_with_pressure_meV_per_GPa": 41.7, "gap_slope_with_log_volume_eV": -4.36, "least_direct_gap_slope_with_log_volume_eV": -6.1, "hydrostatic_bulk_modulus_GPa": 104}, "ground_state": {"method": "r²SCAN", "program": "dft", "energy_above_hull_meV_per_atom": 46, "band_gap_eV": 2.85, "band_gap_with_spin_orbit_eV": 2.85, "magnetic_order": "none"}, "notes_on_the_results": {"notes": ["With 2% less and more volume (steps of 0.02 in ln V), and the shape and atoms relaxed, the pressure changes by +2.18 and −1.99 GPa, which is a bulk modulus of 104 GPa. Each 1% of volume changes a by 0.50%, b by 0.30% and c by 0.22%, and the angles too.", "The r²SCAN gap changes by +87 meV when squeezed and by −87 meV when stretched, so dE/d ln V is −4.36 eV and dE/dP is 41.7 meV per GPa.", "The least direct gap changes by +120 meV when squeezed and by −124 meV when stretched, so its dE/d ln V is −6.10 eV and its dE/dP is 58.4 meV per GPa."]}, "run_times": {"this_property": ["r²SCAN relaxation in a fixed cell, 7 runs (13 atoms, 192 k-points): from 11 s (3 steps) to 36 s (6 steps) on 16 vCPUs, summing to 2.5 min.", "r²SCAN single point with band energies, 3 runs (13 atoms, 48 k-points, bands at 62 k-points): 9 s each on 4 vCPUs (AMD EPYC), summing to 27 s.", "Together these used 42 vCPU-minutes."]}}